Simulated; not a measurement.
{"formula": "Fe2IrSi", "space_group": "P4mm", "property": "magnetic ground state among collinear orders", "method": {"name": "r²SCAN", "program": "dft", "known_error": "On metals of V to Ni other than oxides and halides in our tests, it told rightly whether a magnet has a net moment or is an antiferromagnet in 82 of 96, made strong magnets' net moments 14% too large on average, and gave moments to 13 of 22 that have no magnetic order. Its competing phases and elements may have used any of our builds. Put on one zero, their energies agreed within 0.13 meV per atom in nine of ten, but about one magnetic run in fifty ended in another state."}, "notes": ["The moments are spins alone, and a site's is that within a sphere whose radius is about 0.4 of its atom's shortest bond.", "A label such as Fe1 counts that element's sites, in the structure's order.", "The values with spin–orbit coupling rest on a further run, with no atom moved and the spins started along c. All the others leave it out.", "The polarisation is averaged over about 0.1 eV.", "Moments that are too large can reverse the polarisation's sign, as they do in iron.", "r²SCAN puts the magnetic metals Cr, Fe and Co too low in energy beside many of their compounds, so one that has been made can seem unstable, most of all where that element is among its competing phases.", "In our tests r²SCAN made most magnetic metals' net moments too large, a few by over half. A weak moment can be several times too large, and even a large one may not be real."], "caution": "Some of these results are doubtful; see the notes after them.", "values": {"magnetic_order": "ferromagnetic", "kind_of_order_is_decided_in_this_method": true, "net_moment_μB_per_formula_unit": 5.03, "magnetisation_T": 1.21, "site_moments_μB": {"Fe1": 1.99, "Fe2": 3.06, "Ir": 0.2, "Si": -0.06}, "spin_polarisation_at_fermi_level_percent": 12, "with_spin_orbit": {"sizes_of_spin_moments_μB": {"Fe": {"from": 1.98, "to": 3.06}, "Ir": 0.2}, "net_spin_moment_μB_per_formula_unit": 5.01}, "without_it_on_the_same_k_points": {"sizes_of_spin_moments_μB": {"Fe": {"from": 1.98, "to": 3.06}, "Ir": 0.2}, "net_spin_moment_μB_per_formula_unit": 5.02}, "list_of_orders": [{"order": "parallel spins", "energy_meV_per_magnetic_atom": 0}, {"order": "spins opposed in none of the Fe1–Fe2 pairs at 2.43 Å, all at 4.91 Å and 1/3 of the Fe1–Fe1 pairs at 5.78 Å", "energy_meV_per_magnetic_atom": 7.3}, {"order": "spins opposed in 1/4 of the Fe1–Fe2 pairs at 2.43 Å, 1/4 at 4.91 Å and 2/3 of the Fe1–Fe1 pairs at 5.78 Å", "energy_meV_per_magnetic_atom": 152}]}, "structure": {"cell": {"a": 2.894, "c": 5.769}, "sites": [["Fe", "1a", 0, 0, 0], ["Fe", "1b", 0.5, 0.5, 0.2266], ["Ir", "1a", 0, 0, 0.5207], ["Si", "1b", 0.5, 0.5, 0.7726]], "relaxed_in": "r²SCAN", "starting_structure": "a calculated one from the Alexandria database"}, "ground_state": {"method": "r²SCAN", "program": "dft", "energy_above_hull_meV_per_atom": 78}, "notes_on_the_results": {"notes": ["By their coarse meshes of k-points, the list's energies can be several meV off.", "The crystal lies 78 meV per atom above another structure of this formula, one from our own calculations in space group P4/nmm.", "This is the lowest state found from 17 collinear starts. The list's distances and energies, per Fe, are from rougher runs with fewer k-points, on the structure relaxed from parallel spins. With the two compared states relaxed and with the full k-points, the best other state lies 7.0 meV per Fe higher. The list leaves out further states, from +245 up."]}}